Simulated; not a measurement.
{"formula": "RbAgRhCl6", "space_group": "P312", "property": "band gap", "method": {"name": "HSE06, without phonons or spin–orbit coupling", "program": "The DFT code, with its own PAW data", "known_error": "We have no test on such magnets, and in our tests on 44 magnetic insulators of 3d metals HSE06 missed the measured gap by 0.7 eV on average."}, "notes": ["The remaining notes are on the crystal's structure and ground state.", "Without a U, r²SCAN+rVV10 can turn an insulating oxide or halide with moments into a metal.", "r²SCAN+rVV10 can give a metal moments that are too large, or that the real one lacks, and can choose the wrong order."], "caution": "The crystal's structure or ground state is in some doubt; see the notes after the results.", "structure": {"cell": {"a": 6.466, "c": 7.108}, "sites": [["Rb", "1a", 0, 0, 0], ["Ag", "1d", "1/3", "2/3", 0.5], ["Rh", "1f", "2/3", "1/3", 0.5], ["Cl", "6l", 0.3791, 0.0329, 0.6907]], "relaxed_in": "r²SCAN+rVV10", "starting_structure": "a calculated one from the Alexandria database"}, "values": {"band_gap_eV": 0.62, "gap_type": null, "least_direct_gap_eV": null, "sizes_of_the_largest_moments_within_atomic_spheres_μB": {"Ag": 0.4}}, "ground_state": {"method": "r²SCAN+rVV10", "program": "dft", "energy_above_hull_meV_per_atom": 95, "band_gap_eV": 0.0, "magnetic_order": "ferromagnetic", "kind_of_order_is_decided_in_this_method": false}, "notes_on_the_results": {"notes": ["By itself the majority spin has a gap of 3.59 eV, and the minority spin one of 0.62.", "The band edges were sought over the whole zone, but the least direct gap wasn't.", "HSE06's state is the lowest that the DFT code found in a search among other orbitals, spin states and valences, in the ground state's cell and magnetic order.", "It lies 18 meV per atom below the state that HSE06 reaches without a search, which has no gap.", "Its orbitals appear to be complex ones, which carry currents even without spin–orbit coupling, since the DFT code gave up the symmetry between k and −k for them.", "Exact exchange can favour those in a structure that is held symmetric, whereas a distortion might favour real orbitals, with another gap.", "The search can miss a lower state, and doesn't try orders of the charges or orbitals that need a larger cell.", "The gap is from a k-mesh of 81 points, and changes by under 1% on one of 192.", "The structure was relaxed as a metal's, since r²SCAN+rVV10 leaves it no gap.", "The remaining notes are on the crystal's structure and ground state.", "The magnetic order is undecided, since the lowest states are too close to rank with confidence.", "The Ag and Rh ions lie on a symmetry axis and, by a rough count from the net moment, may have their d level partly filled. Uniform strains that split it led to no clearly lower state, but no run started from a Jahn–Teller distortion that alternates from ion to ion. So r²SCAN+rVV10 could have missed a gap that needs such a distortion, or an order of the orbitals or charges."]}, "run_times": {"this_property": ["HSE06 single point (9 atoms, 81 k-points, spin-polarised): 43 s on 16 vCPUs (Intel Xeon).", "HSE06 search for a lower state of the electrons (9 atoms, 81 k-points, spin-polarised): 14 min on 16 vCPUs (Intel Xeon).", "HSE06 single point with a search for the band edges (9 atoms, 81 k-points, spin-polarised): 3.6 min on 16 vCPUs (Intel Xeon).", "HSE06 single point with a search for the band edges, on a denser k-mesh (9 atoms, 192 k-points, spin-polarised): 5.3 min on 16 vCPUs (Intel Xeon).", "Together these used 6.2 vCPU-hours."]}}